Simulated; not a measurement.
{"fragment": "BH2N(C(CH3)(NCH3))(CH3)", "formula": "BC4H11N2", "face": "Ru(0001)", "about": "Part of a network of reactions for the thermal atomic layer deposition of Ru on itself. The slab was cut from the crystal at rev-vdW-DF2's lattice (a = 2.711, c = 4.276 Å), and is 6.4 Å thick, with its lowest 50% of atoms held. In rev-vdW-DF2's tests of this slab with Cl, CO and an adatom, a finer k-mesh than the energies' moved an energy of adsorption by up to 0.01 eV (0.5%), a wider cell (where the site was the same) by 0.01 eV (0.6%), and more held layers by 0.07 eV (3.3%), where the percentages are of those energies' mean size.", "method": "Plane-wave PAW DFT. rev-vdW-DF2 made the structures and vibrations, from starts that learned potentials proposed, and r²SCAN+rVV10, optB88-vdW and RPBE are single points on those structures. optB88-vdW is close kin to rev-vdW-DF2, so their agreement shows little, and RPBE has no dispersion, so it binds large fragments too weakly. A star marks what is adsorbed. Each fragment is alone in its cell on a clean face, where a film that grows is crowded and rough. Energies are electronic, with no zero-point energy unless they say so. The slab is Ru64, with its lowest 32 atoms held, in a cell of 1.02 nm² by 25 Å, with a dipole correction. Its k-mesh is 2×2 shifted for structures and 3×3 shifted for energies, which are extrapolated from a Gaussian smearing of 0.2 eV. Each energy had a search for lower electronic states. rev-vdW-DF2's also tested for a magnet, and the other methods have spin only where it found one. Free molecules and solids were relaxed in rev-vdW-DF2 too, in cells and meshes of their own, and each method has one cutoff for them and the slab. Atoms count as bonded within 1.22 times the sum of their covalent radii plus 0.1 Å, and hollows of different stacking aren't told apart. Wavenumbers are with the slab held still, so by the reduced mass the stretch of a bond to one of its atoms is too low, by up to about half where that atom is much the lighter.", "search": "The learned potential PET-MAD relaxed 112 starts, which were made by docking it at random sites. It then tried 96 changes to the lowest. Another learned potential relaxed 144 more starts. DFT relaxed 5 of the proposed structures.", "known_errors": ["Against 9 binding energies of H, O and small molecules on Ru, Rh and Ir, derived from measurements, the mean absolute error was 0.33 eV (29% of the mean size) in rev-vdW-DF2, 0.49 (43%) in r²SCAN+rVV10, 0.33 (29%) in optB88-vdW and 0.29 (25%) in RPBE. In rev-vdW-DF2, all of them were too strong. RPBE's error is mostly that of NH₃ and two alkanes, which it binds too weakly or not at all. In rev-vdW-DF2, 7 differences between them of over 0.2 eV (0.61 on average) were 25% off, and 100% had the right sign. So rev-vdW-DF2 missed our pass mark (0.2 eV and 25%, with differences under 50% off and 85% right in sign). Trends between faces are barely tested. No measured case had a halogen, a precursor or a large ligand, or was on Mo or a compound.", "A random 75 early fragments were searched again, about three times as hard and from another seed. In rev-vdW-DF2 that found a state over 0.1 eV lower (3% of a mean formation energy) in 6 of them, by at most 0.8 eV. The larger ones among them had had about 50 to 65 starts on PET-MAD, where later ones have 112."], "first_starts_that_became_something_else_on_PET-MAD": {"BHN(C(CH3)(NCH3))(CH3)* + H*": 11, "BN(C(CH3)(NCH3))(CH3)* + 2 H*": 2, "cyclo[BH2N(CH3)C(CH3)N(CH3)]*": 1}, "adsorption_energy_eV": {"reaction": "BH2N(C(CH3)(NCH3))(CH3)(g) → BH2N(C(CH3)(NCH3))(CH3)*", "rev-vdW-DF2": -3.47, "r²SCAN+rVV10": -4.02, "optB88-vdW": -3.26, "RPBE": -1.33, "range": "2.69 eV, 89% of their mean size (0.76 eV without RPBE)", "signs": "agree"}, "formation_energy_eV": {"reaction": "BH3(g) + 2 NH3(g) + 4 CH4(g) → BH2N(C(CH3)(NCH3))(CH3)* + 7 H2(g)", "rev-vdW-DF2": -0.38, "r²SCAN+rVV10": -0.24, "optB88-vdW": -0.17, "RPBE": 2.72, "range": "3.10 eV, 353% of their mean size (0.21 eV without RPBE)", "signs": "differ, but only by RPBE's"}, "desorption": {"about": "Whole, by detailed balance with an ideal gas, assuming that every collision sticks with no barrier, on 15 sites a nm². It may react sooner. The adsorbate's atoms vibrate harmonically on a rigid slab, with imaginary modes and those under 50 cm⁻¹ raised to that, which understates the entropy of what is loosely bound.", "°C": [200, 300, 400], "rev-vdW-DF2_zero_point_change_on_adsorbing_eV": -0.03, "free_energy_of_adsorption_at_10_Pa_eV": {"rev-vdW-DF2": [-1.92, -1.59, -1.26], "r²SCAN+rVV10": [-2.47, -2.14, -1.81], "optB88-vdW": [-1.72, -1.38, -1.05], "RPBE": [0.21, 0.55, 0.88]}, "log10_rate_constant_per_s": {"rev-vdW-DF2": [-16.6, -10.1, -5.6], "r²SCAN+rVV10": [-22.4, -14.9, -9.7], "optB88-vdW": [-14.4, -8.3, -4.0], "RPBE": [6.2, 8.7, 10.4], "range": [28.6, 23.6, 20.1], "range_without_RPBE": [8.0, 6.6, 5.7]}}, "in_rev-vdW-DF2": {"bonded": "B to 3 Ru; H to 1 Ru (×2); N to 1 Ru; C to 1 Ru; N to 2 Ru", "bonds_to_the_slab_Å": {"B1–Ru(s)": [2.18, 2.21, 2.25], "H2–Ru(s)": [1.87], "H3–Ru(s)": [1.77], "N4–Ru(s)": [2.14], "C9–Ru(s)": [2.15], "N14–Ru(s)": [2.16, 2.16]}, "own_bonds_Å": {"B1–H2": 1.3, "B1–H3": 1.35, "B1–N4": 1.5, "N4–C5": 1.47, "N4–C9": 1.47, "C9–C10": 1.51, "C9–N14": 1.4, "N14–C15": 1.48}, "bader_charge_e": -0.55, "bader_charges_e": {"B1": 1.24, "N4": -1.3, "C5": 0.3, "C9": 0.56, "C10": 0.03, "N14": -1.01, "C15": 0.29}, "work_function_eV": {"clean": 5.3, "with_it": 3.93}, "d_band_centre_of_the_bonded_atoms_when_clean_eV": -1.46, "largest_move_of_a_slab_atom_Å": 0.21, "wavenumbers_cm-1": "101 127 138 152 164 218 237 248 259 273 328 367 382 436 475 527 538 609 663 717 808 869 931 1002 1020 1052 1067 1074 1104 1117 1173 1201 1246 1314 1349 1382 1386 1406 1412 1422 1428 1434 1442 1653 1838 2884 2909 2918 2940 2988 3002 3007 3021 3039", "poses_and_their_eV_above_it_on_the_structures_mesh": [["B to 3 Ru; H to 1 Ru (×2); N to 1 Ru; C to 1 Ru; N to 2 Ru", 0.0], ["B to 3 Ru; H to 1 Ru (×2); N to 1 Ru; C to 1 Ru; N to 2 Ru", 0.12], ["B to 3 Ru; H to 1 Ru (×2); N to 1 Ru (×2)", 0.17], ["B to 3 Ru; H to 1 Ru (×2); N to 1 Ru (×2)", 0.28]], "structure_Å": "B1 0.00 0.00 1.53; H2 0.08 1.25 1.89; H3 -1.25 -0.46 1.75; N4 1.02 -0.94 2.09; C5 2.03 -0.56 3.09; H6 2.35 0.48 2.89; H7 1.61 -0.62 4.10; H8 2.91 -1.21 3.00; C9 0.56 -2.34 2.16; C10 -0.38 -2.60 3.32; H11 0.15 -2.60 4.29; H12 -0.90 -3.56 3.21; H13 -1.15 -1.81 3.35; N14 1.52 -3.30 1.82; C15 1.70 -4.43 2.75; H16 2.33 -5.20 2.28; H17 0.75 -4.89 3.06; H18 2.24 -4.06 3.65; Ru(s) 1.46 -0.75 0.00; Ru(s) 0.07 1.66 0.06; Ru(s) -1.36 -0.77 0.01; Ru(s) 0.10 -3.10 0.21; Ru(s) 2.76 -3.10 0.06"}, "run_times": ["a search for a fragment's poses with the learned potential PET-MAD (82 atoms): 460 s on 16 vCPUs (AMD EPYC).", "relaxations with a learned potential, and not DFT (82 atoms): 25 s on one shared H100.", "rev-vdW-DF2 relaxation of a slab, 6 runs (64 to 82 atoms): 29 to 374 s each on 16 vCPUs (AMD EPYC, Intel Xeon).", "rev-vdW-DF2 single point on a slab, with a search for lower electronic states, 3 runs (64 to 82 atoms): 18 to 1,183 s each on 16 vCPUs (AMD EPYC, Intel Xeon).", "r²SCAN+rVV10 single point on a slab, with a search for lower electronic states, 2 runs (64 to 82 atoms): 115 to 261 s each on 16 vCPUs (AMD EPYC).", "optB88-vdW single point on a slab, with a search for lower electronic states, 2 runs (64 to 82 atoms): 35 to 48 s each on 16 vCPUs (AMD EPYC).", "RPBE single point on a slab, with a search for lower electronic states, 2 runs (64 to 82 atoms): 31 to 42 s each on 16 vCPUs (AMD EPYC).", "rev-vdW-DF2 force constants of an adsorbate by finite differences in the DFT code, 3 runs (82 atoms): 924 to 2,376 s each on 16 vCPUs (Intel Xeon)."]}